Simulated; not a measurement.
{"formula": "SrNiTeO6", "space_group": "P312", "property": "relaxed structure and formation energy", "method": {"name": "r²SCAN+U (U = 2.4 eV on Ni)", "program": "dft", "known_error": "On oxides and halides with a U in our tests, it missed measured formation enthalpies by 0.03 eV per atom and volumes by 1% on average. Its competing phases and elements may have used any of our builds. Put on one zero, their energies agreed within 0.13 meV per atom in nine of ten, but about one magnetic run in fifty ended in another state."}, "notes": ["A learned potential took the relaxation's first steps, and DFT finished it. No distortion of lower symmetry was looked for, except any that an order of spins or orbitals brings, so the crystal may be unstable against one.", "The values with spin–orbit coupling rest on a further run, with no atom moved. All the others leave it out.", "The hull is built from a list of measured and predicted phases of these elements, in the same method. Most of those were relaxed by a learned potential and then loosely by DFT, which in a few left the potential's cell as it was.", "The energies of the metals with a U, and of O₂, F₂ and Cl₂, each have a shift that is fitted to measured formation enthalpies.", "The formation energy is relative to fcc Sr (ferromagnetic in r²SCAN, unlike the real metal; the moments lower that metal by about 8 meV per Sr atom), Ni's fitted energy, trigonal Te and O₂'s fitted energy.", "Our list of phases has no other structure of this formula, so none was compared.", "In a compound of low-spin Fe, Co or Ni without moments, the gap in r²SCAN+U can be too wide as well as too narrow."], "values": {"formation_energy_eV_per_atom": -1.655, "energy_above_hull_meV_per_atom": 5, "band_gap_eV": 1.94, "gap_is_direct": false, "least_direct_gap_eV": 1.96, "density_g_per_cm3": 5.17, "volume_Å3_per_atom": 13.19, "magnetic_order": "none", "formation_energy_with_spin_orbit_eV_per_atom": -1.648, "band_gap_with_spin_orbit_eV": 1.92, "least_direct_gap_with_spin_orbit_eV": 1.94, "dimensions_of_bonding": 3, "is_polar": false, "nearest_neighbours_Å": {"Ni–O": 1.87, "Te–O": 1.93, "Sr–O": 2.52}, "neighbours": {"Sr": "6 O at 2.52 Å [SrO₆ octahedron, angles 81 to 100°]", "Ni": "6 O at 1.87 Å [NiO₆ octahedron, angles 82 to 97°]", "Te": "6 O at 1.93 Å [TeO₆ octahedron, angles 80 to 97°]", "O": "1 Ni at 1.87 Å, 1 Te at 1.93 Å (Ni–O–Te 99°) and 1 Sr at 2.52 Å"}, "shortest_distances_of_other_pairs_Å": {"Sr–Ni": 3.98}, "lowest_mixture_of_other_formulas": [{"formula": "SrNi2TeO6", "space_group": "C2/m", "share_of_atoms": 0.556, "formation_energy_eV_per_atom": -1.751, "structure_is_from": "our own calculations"}, {"formula": "SrTeO4", "space_group": "Pbcn", "share_of_atoms": 0.333, "formation_energy_eV_per_atom": -2.061, "structure_is_from": "the Materials Project"}, {"formula": "O2", "share_of_atoms": 0.111}], "energy_above_that_mixture_meV_per_atom": 5}, "structure": {"cell": {"a": 5.012, "c": 5.459}, "sites": [["Sr", "1a", 0, 0, 0], ["Ni", "1d", "1/3", "2/3", 0.5], ["Te", "1f", "2/3", "1/3", 0.5], ["O", "6l", 0.0079, 0.3811, 0.6956]], "relaxed_in": "r²SCAN+U (U = 2.4 eV on Ni)", "before_relaxation": {"source": "a calculated one from the Alexandria database", "space_group": "P312", "cell": {"a": 5.073, "c": 5.486}, "sites": [["Sr", "1a", 0, 0, 0], ["Ni", "1d", "1/3", "2/3", 0.5], ["Te", "1f", "2/3", "1/3", 0.5], ["O", "6l", 0.0084, 0.3832, 0.6979]]}}, "notes_on_the_results": {"notes": ["Through its 6 O, Sr shares corners with 6 Ni and 6 Te. Through its 6 O, Ni shares edges with 3 Te, and corners with 6 Sr. Through its 6 O, Te shares edges with 3 Ni, and corners with 6 Sr.", "The relaxed crystal is itself among the listed phases, one from Alexandria.", "No moments survive from a start with parallel spins.", "Occupations of the d shells' natural orbitals, out of 1 for each spin, with U = 2.4 eV on Ni: Ni, 1.00 × 2, 0.99, 0.53 × 2 in both spins.", "The band gap is indirect, from a point near k = (0.35, 0.31, 0.02) to a point near k = (0.66, −0.32, 0.18). At their nearest, the two edges' k-points lie 0.23 Å⁻¹ apart. The least direct gap lies at a point near k = (0.66, −0.33, 0.07). Here k is in the reciprocal axes of the conventional cell."]}, "run_times": {"relaxation_and_ground_state": ["The learned potential PET-OMat, first guess at the structure, which DFT may not use (9 atoms): 10 s on 4 vCPUs (AMD EPYC).", "r²SCAN+U single point, 4 runs (9 atoms): from 8 s (4×4×4 k-mesh) to 16 s (448 k-points) on 4 vCPUs (AMD EPYC), summing to 52 s.", "r²SCAN+U relaxation (9 atoms, 81 k-points, 6 steps): 15 s on 4 vCPUs (AMD EPYC).", "r²SCAN+U single point with band energies, 3 runs (9 atoms, 448 k-points): from 19 s (bands at 32 k-points) to 21 s (bands at 66 k-points) on 4 vCPUs (AMD EPYC), summing to 59 s.", "r²SCAN+U+SOC single point with band energies (9 atoms, 4×4×4 k-mesh, bands at 12 k-points): 33 s on 4 vCPUs (AMD EPYC).", "Together these used 11 vCPU-minutes."]}}